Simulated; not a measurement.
{"formula": "PbMn2I6", "space_group": "C2/m", "property": "magnetic ground state among collinear orders", "method": {"name": "r²SCAN+U+rVV10 (U = 1.7 eV on Mn)", "program": "dft", "known_error": "On oxides and halides with a U in our tests, it told rightly whether a magnet has a net moment or is an antiferromagnet in 158 of 184, missed measured ordered moments by 0.3 μB on average, and gave an order to 10 of 11 that really have none. Its competing phases and elements may have used any of our builds. Put on one zero, their energies agreed within 0.13 meV per atom in nine of ten, but about one magnetic run in fifty ended in another state."}, "notes": ["The moments are spins alone, and a site's is that within a sphere whose radius is about 0.4 of its atom's shortest bond.", "A label such as I1 counts that element's sites, in the structure's order.", "The values with spin–orbit coupling rest on a further run, with no atom moved and the spins started along c. All the others leave it out.", "In our tests on five chlorides and bromides, the gap in r²SCAN with a U was up to 1.5 eV too narrow.", "With spin–orbit coupling a gap in r²SCAN+U+rVV10 is usually too narrow, so it needn't be nearer the real one than the gap without."], "caution": "Some of these results are doubtful; see the notes after them.", "structure": {"cell": {"a": 18.371, "b": 4.25, "c": 8.753, "beta": 102.01}, "sites": [["Pb", "2a", 0, 0, 0], ["Mn", "4i", 0.3306, 0, 0.6588], ["I", "4i", 0.1775, 0, 0.1118], ["I", "4i", 0.1685, 0, 0.5738], ["I", "4i", 0.4934, 0, 0.7248]], "relaxed_in": "r²SCAN+U+rVV10 (U = 1.7 eV on Mn)", "starting_structure": "a guess, made by putting other elements into another crystal's structure, and relaxing or resizing it with learned potentials"}, "values": {"magnetic_order": "antiferromagnetic", "kind_of_order_is_decided_in_this_method": true, "net_moment_μB_per_formula_unit": 0.0, "site_moments_μB": {"Mn": [4.64, -4.64], "I1": [0.04, -0.04], "I2": [0.05, -0.05]}, "with_spin_orbit": {"sizes_of_spin_moments_μB": {"Mn": 4.64}}, "without_it_on_the_same_k_points": {"sizes_of_spin_moments_μB": {"Mn": 4.64}}, "list_of_orders": [{"order": "the ground state's order (spins opposed in none of the Mn–Mn pairs at 4.19 Å, 1/3 at 7.33 Å and none at 7.51 Å)", "energy_meV_per_magnetic_atom": -0.8}, {"order": "spins opposed in none of the Mn–Mn pairs at 4.19 Å, 1/3 at 7.33 Å and all at 7.51 Å", "energy_meV_per_magnetic_atom": -0.7}, {"order": "spins opposed in none of the Mn–Mn pairs at 4.19 Å, none at 7.33 Å and all at 7.51 Å", "energy_meV_per_magnetic_atom": -0.5}, {"order": "parallel spins", "energy_meV_per_magnetic_atom": 0}, {"order": "spins opposed in all of the Mn–Mn pairs at 4.19 Å, all at 7.33 Å and all at 7.51 Å", "energy_meV_per_magnetic_atom": 1.4}]}, "ground_state": {"method": "r²SCAN+U+rVV10", "program": "dft", "energy_above_hull_meV_per_atom": 15}, "notes_on_the_results": {"notes": ["By their coarse meshes of k-points, the list's energies can be several meV off.", "Spins are parallel out to 4.25 Å, and opposed in 1/3 of the Mn–Mn pairs at 7.33 Å and in none at 7.51 Å. The spins form (100) layers 2.9 to 6.1 Å apart, two up and two down.", "This is the lowest state found from 16 collinear starts. The list's distances and energies, per Mn, are from rougher runs with fewer k-points, on the structure relaxed from parallel spins. With the full k-points, and relaxed only where that promised a gain, this state lies 0.7 meV per Mn below parallel spins. Relaxing this order promised next to no gain, so its structure is the one to which the parallel start relaxed. The list leaves out further states, from +1.3 up.", "The ground state's band edges weren't searched for again with spin–orbit coupling, so its gap with that may be too wide."]}}